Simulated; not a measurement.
{"formula": "SnO2", "space_group": "Pbcn", "property": "phonon spectrum", "method": {"name": "harmonic phonons by finite displacements in r²SCAN", "program": "The DFT code for the forces and phonopy 4.13 for the interpolation, with our own scripts for the force constants and sums", "known_error": "In our tests of r²SCAN on insulators without moments, the highest optical frequency at Γ, without any longitudinal shift, was typically 1.3% from the measured one (91 crystals) and the entropy at 298 K 1.2% (62), with nine in ten within about 6 and 4%, but one soft polar mode was 30% too low."}, "notes": ["The force constants are from frozen waves at 12 distinct wavevectors, on a superlattice that is at least 11 Å across.", "The LO–TO splitting is from Born charges and ε∞ found by perturbation theory with r²SCAN.", "The sums over the modes are given whether or not the crystal survives to each temperature, and leave out anharmonicity and thermal expansion.", "An instability between the calculated wavevectors could be missed, as could a weak one to a uniform strain.", "The Debye temperature is that of a Debye spectrum with the same mean frequency, and can lie far from the usual one, which rests on the sound waves.", "The dispersion's lines are in the reciprocal axes of the conventional cell, and run from Γ up to the wave that doubles the primitive cell. A point with * is interpolated, which is least sure for the lowest branches, and can make a real mode imaginary. At ζ = 0 the longitudinal modes have their shift for that direction. Only the lowest and the highest modes are listed, and … stands for the rest.", "Wavevectors q are in the reciprocal axes of the conventional cell.", "The values leave out spin–orbit coupling.", "The remaining notes are on the crystal's structure and ground state.", "A real form can lie above another if it is made at high pressure or temperature. DFT can also misrank two forms, as r²SCAN puts rutile above anatase, and hcp Co above bcc.", "The gap of an oxide of Zn, Cd, In or tetravalent Sn in r²SCAN is often half the real one."], "structure": {"cell": {"a": 4.721, "b": 5.758, "c": 15.903}, "sites": [["Sn", "4c", 0, 0.0297, 0.25], ["Sn", "8d", 0.0028, 0.3476, 0.084], ["O", "8d", 0.2082, 0.3745, 0.5294], ["O", "8d", 0.2128, 0.0719, 0.3622], ["O", "8d", 0.2271, 0.3035, 0.1949]], "relaxed_in": "r²SCAN", "starting_structure": "a calculated one from the Materials Project"}, "values": {"has_imaginary_modes": false, "highest_frequency_cm-1": 758, "optical_frequencies_at_gamma_cm-1": [71, 74, 80, 84, 114, 114, 129, 133, 140, 140, 143, 156, 156, 157, 157, 161, 163, 166, 174, 176, 182, 193, 194, 202, 202, 229, 233, 238, 239, 243, 243, 250, 255, 255, 258, 259, 260, 264, 272, 274, 278, 284, 286, 287, 288, 292, 299, 300, 301, 307, 317, 328, 332, 339, 364, 384, 392, 437, 457, 467, 469, 478, 479, 481, 488, 491, 493, 498, 511, 516, 517, 518, 521, 538, 539, 544, 544, 544, 560, 561, 562, 569, 600, 601, 609, 626, 626, 629, 634, 640, 643, 648, 666, 669, 677, 688, 693, 695, 696, 704, 721, 725, 743, 752, 757], "frequencies_at_zone_boundary_cm-1": {"q = (0, 0, 1/2)": [38, 38, 43, 43, 74, 74, 101, 101, 113, 113, 129, 129, 136, 136, 158, 158, 162, 162, 164, 164, 181, 181, 183, 183, 190, 190, 204, 204, 230, 230, 239, 239, 242, 242, 254, 254, 260, 260, 260, 260, 262, 262, 271, 271, 279, 279, 297, 297, 299, 299, 301, 301, 320, 320, 320, 320, 354, 354, 389, 389, 465, 465, 465, 465, 479, 479, 492, 492, 496, 496, 505, 505, 514, 514, 534, 534, 536, 536, 546, 546, 554, 554, 562, 562, 601, 601, 614, 614, 631, 631, 638, 638, 644, 644, 668, 668, 682, 682, 693, 693, 701, 701, 710, 710, 736, 736, 755, 755], "q = (1/2, 1/2, 0)": [87, 87, 99, 99, 108, 108, 126, 126, 126, 126, 140, 140, 141, 141, 142, 142, 160, 160, 171, 171, 176, 176, 195, 195, 206, 206, 215, 215, 220, 220, 232, 232, 240, 240, 247, 247, 255, 255, 264, 264, 270, 270, 270, 270, 296, 296, 298, 298, 307, 307, 314, 314, 330, 330, 347, 347, 352, 352, 375, 375, 467, 467, 475, 475, 478, 478, 491, 491, 502, 502, 508, 508, 509, 509, 524, 524, 524, 524, 543, 543, 546, 546, 552, 552, 585, 585, 587, 587, 602, 602, 620, 620, 620, 620, 639, 639, 701, 701, 713, 713, 718, 718, 737, 737, 738, 738, 745, 745], "q = (1/2, 1/2, 1/2)": [92, 92, 92, 92, 117, 117, 117, 117, 130, 130, 130, 130, 146, 146, 146, 146, 166, 166, 166, 166, 182, 182, 182, 182, 213, 213, 213, 213, 226, 226, 226, 226, 244, 244, 244, 244, 257, 257, 257, 257, 270, 270, 270, 270, 300, 300, 300, 300, 310, 310, 310, 310, 335, 335, 335, 335, 367, 367, 367, 367, 472, 472, 472, 472, 482, 482, 482, 482, 504, 504, 504, 504, 516, 516, 516, 516, 536, 536, 536, 536, 550, 550, 550, 550, 587, 587, 587, 587, 606, 606, 606, 606, 633, 633, 633, 633, 705, 705, 705, 705, 728, 728, 728, 728, 743, 743, 743, 743], "q = (0, 1/2, 1/2)": [103, 103, 103, 103, 119, 119, 119, 119, 132, 132, 132, 132, 166, 166, 166, 166, 176, 176, 176, 176, 195, 195, 195, 195, 200, 200, 200, 200, 232, 232, 232, 232, 249, 249, 249, 249, 260, 260, 260, 260, 264, 264, 264, 264, 277, 277, 277, 277, 301, 301, 301, 301, 334, 334, 334, 334, 364, 364, 364, 364, 459, 459, 459, 459, 496, 496, 496, 496, 515, 515, 515, 515, 536, 536, 536, 536, 543, 543, 543, 543, 560, 560, 560, 560, 601, 601, 601, 601, 612, 612, 612, 612, 642, 642, 642, 642, 689, 689, 689, 689, 724, 724, 724, 724, 747, 747, 747, 747], "q = (0, 1/2, 0)": [104, 104, 110, 110, 111, 111, 114, 114, 132, 132, 133, 133, 166, 166, 166, 166, 180, 180, 180, 180, 183, 183, 187, 187, 202, 202, 221, 221, 223, 223, 230, 230, 238, 238, 256, 256, 259, 259, 260, 260, 265, 265, 268, 268, 269, 269, 282, 282, 291, 291, 312, 312, 324, 324, 340, 340, 360, 360, 368, 368, 454, 454, 477, 477, 477, 477, 492, 492, 523, 523, 524, 524, 529, 529, 533, 533, 542, 542, 548, 548, 550, 550, 568, 568, 595, 595, 609, 609, 613, 613, 613, 613, 626, 626, 661, 661, 672, 672, 706, 706, 710, 710, 733, 733, 743, 743, 750, 750], "q = (1/2, 0, 1/2)": [109, 109, 109, 109, 120, 120, 120, 120, 126, 126, 126, 126, 156, 156, 156, 156, 181, 181, 181, 181, 190, 190, 190, 190, 200, 200, 200, 200, 227, 227, 227, 227, 246, 246, 246, 246, 249, 249, 249, 249, 263, 263, 263, 263, 287, 287, 287, 287, 302, 302, 302, 302, 330, 330, 330, 330, 358, 358, 358, 358, 463, 463, 463, 463, 493, 493, 493, 493, 508, 508, 508, 508, 521, 521, 521, 521, 532, 532, 532, 532, 556, 556, 556, 556, 574, 574, 574, 574, 597, 597, 597, 597, 607, 607, 607, 607, 718, 718, 718, 718, 728, 728, 728, 728, 752, 752, 752, 752], "q = (1/2, 0, 0)": [109, 109, 110, 110, 113, 113, 121, 121, 129, 129, 130, 130, 150, 150, 166, 166, 171, 171, 180, 180, 189, 189, 194, 194, 198, 198, 205, 205, 227, 227, 232, 232, 234, 234, 243, 243, 249, 249, 257, 257, 261, 261, 264, 264, 285, 285, 289, 289, 298, 298, 304, 304, 327, 327, 334, 334, 349, 349, 367, 367, 450, 450, 481, 481, 490, 490, 494, 494, 507, 507, 508, 508, 517, 517, 519, 519, 530, 530, 542, 542, 551, 551, 555, 555, 572, 572, 582, 582, 594, 594, 596, 596, 601, 601, 613, 613, 717, 717, 720, 720, 722, 722, 734, 734, 745, 745, 756, 756]}, "dispersion_cm-1": {"(ζ, 0, 0)": {"ζ = 0": [0, 0, 0, 71, 74, 80, 84, 114, 114, 129, 133, 140, 140, 143, 156, 156, 157, "…", 721, 743, 745, 752, 757], "ζ = 1/4": [68, 76, 82, 87, 99, 100, 103, 119, 123, 124, 134, 141, 141, 142, 146, "…", 727, 743, 750, 755, 757], "ζ = 1/2": [109, 109, 110, 110, 113, 113, 121, 121, 129, 129, 130, 130, 150, 150, 166, 166, 171, 171, 181, 181, 189, 189, 194, 194, 198, 198, 205, 205, 227, 227, "…", 720, 720, 722, 722, 734, 734, 745, 745, 756, 756]}, "(0, ζ, 0)": {"ζ = 0": [0, 0, 0, 71, 74, 80, 84, 114, 114, 129, 133, 140, 140, 143, 156, 156, 157, "…", 725, 731, 743, 752, 757], "ζ = 1/4*": [52, 63, 88, 91, 97, 101, 103, 127, 129, 130, 134, 147, 147, 152, 152, "…", 725, 739, 741, 750, 755], "ζ = 1/2": [104, 104, 111, 111, 111, 111, 114, 114, 132, 132, 133, 133, 165, 165, 166, 166, 180, 180, 180, 180, 183, 183, 187, 187, 202, 202, 221, 221, 223, 223, "…", 706, 706, 710, 710, 733, 733, 743, 743, 750, 750]}, "(0, 0, ζ)": {"ζ = 0": [0, 0, 0, 71, 74, 80, 84, 114, 114, 129, 133, 140, 140, 143, 156, 156, 157, "…", 721, 725, 743, 752, 757], "ζ = 1/4*": [19, 22, 37, 56, 63, 88, 99, 102, 115, 124, 128, 132, 138, 139, 155, "…", 716, 730, 741, 753, 757], "ζ = 1/2": [38, 38, 43, 43, 74, 74, 101, 101, 113, 113, 129, 129, 136, 136, 158, 158, 162, 162, 164, 164, 181, 181, 183, 183, 190, 190, 204, 204, 230, 230, "…", 693, 693, 701, 701, 710, 710, 736, 736, 755, 755]}}, "density_of_states": {"bin_width_cm-1": 40, "percent_of_modes": [0, 1, 5, 8, 9, 6, 11, 8, 5, 2, 0, 4, 8, 9, 5, 6, 2, 5, 6]}, "mean_frequency_cm-1": 386, "mean_frequency_by_element_cm-1": {"Sn": 214, "O": 472}, "debye_temperature_of_the_mean_frequency_K": 740, "widest_gap_cm-1": 45, "branch_groups": [{"branches": 60, "range_cm-1": [0, 392], "kinetic_energy_percent": {"Sn": 57, "O": 43}}, {"branches": 48, "range_cm-1": [437, 758], "kinetic_energy_percent": {"O": 96}}], "zero_point_energy_meV_per_atom": 71.7, "vibrational_free_energy_meV_per_atom": {"50 K": 72, "100 K": 71, "200 K": 63, "298 K": 48, "600 K": -31, "1000 K": -191}, "vibrational_entropy_J_per_K_mol_atoms": {"50 K": 0.8, "100 K": 3.7, "200 K": 10.9, "298 K": 17.5, "600 K": 32.1, "1000 K": 44.2}, "isochoric_heat_capacity_J_per_K_mol_atoms": {"50 K": 2.1, "100 K": 6.9, "200 K": 14.2, "298 K": 18.4, "600 K": 22.9, "1000 K": 24.2}, "isochoric_specific_heat_at_298_K_J_per_g_K": 0.366, "mean_on_site_force_constant_N_per_m": {"Sn": 415, "O": 240}, "rms_displacement_along_one_axis_at_298_K_Å": {"Sn": 0.054, "O": 0.073}, "rms_displacement_along_one_axis_at_0_K_Å": {"Sn": 0.029, "O": 0.053}, "rms_displacement_by_axis_at_298_K_Å": {"Sn": {"a": 0.057, "b": 0.054, "c": 0.051}, "O": {"a": 0.077, "b": 0.073, "c": 0.067}}}, "measured": ["Measured on SnO2 (P42/mnm): Debye temperature 570 K.", "Measured on SnO2 (rutile, P42/mnm): Debye temperature 563 K.", "Measured on SnO2 (P42/mnm): heat capacity 52.59 J/(mol K) (298.15 K, evaluated compilation).", "Measured on SnO2 (tetragonal, P42/mnm): heat capacity 52.6 J/(mol K), or 17.5 J/(K·mol of atoms) (298 K).", "Measured on SnO2 (cassiterite, P42/mnm): heat capacity 52.6 J/(mol K), or 17.5 J/(K·mol of atoms) (298.15 K).", "Measured on SnO2 (rutile, P42/mnm): highest zone-centre phonon 779.2 cm⁻¹ (powder, Raman).", "Measured on SnO2 (rutile, P42/mnm): highest zone-centre phonon 776 cm⁻¹ (B2g Raman).", "Measured on SnO2 (P42/mnm): highest zone-centre phonon 781 cm⁻¹ (Raman).", "Measured on SnO2 (tetragonal, P42/mnm): standard entropy 49 J/(mol K) (298.15 K).", "Measured on SnO2 (tetragonal, P42/mnm): standard entropy 49.04 J/(mol K), or 16.35 J/(K·mol of atoms) (298 K).", "Measured on SnO2 (P42/mnm): standard entropy 49 J/(mol K), or 16.3 J/(K·mol of atoms) (298 K)."], "ground_state": {"method": "r²SCAN", "program": "dft", "energy_above_hull_meV_per_atom": 11, "magnetic_order": "none"}, "notes_on_the_results": {"notes": ["The optical frequencies at Γ are without the shift of the longitudinal modes, which takes none above the highest.", "The zone's boundary is listed only where a wave doubles the cell. The softest mode there has 80% of its kinetic energy on Sn and 20% on O, and moves the atoms mostly along b.", "The remaining notes are on the crystal's structure and ground state.", "The crystal lies 11 meV per atom above another structure of this formula, one from the Materials Project in space group P4_2/mnm."]}, "run_times": {"this_property": ["r²SCAN single point, 127 runs: from 34 s (36 atoms, 96 k-points) to 3.2 min (72 atoms, 48 k-points) on 16 vCPUs, summing to 2.8 h.", "r²SCAN single point, 56 runs (144 atoms, 24 k-points): 1.8 to 4.3 min each on 16 vCPUs, summing to 2.5 h.", "r²SCAN DFPT permittivity and Born charges with their ground state (36 atoms, 40 k-points, further k-points of its own for the field's response): 3.1 min on 16 vCPUs (AMD EPYC).", "phonopy, phonon spectrum and thermal properties from given force constants (36 atoms): 18 s on 4 vCPUs (Intel Xeon).", "phonopy, phonon density of states from given force constants (36 atoms): 3 s on 4 vCPUs (Intel Xeon).", "phonopy, phonon dispersion from given force constants (36 atoms): 4 s on 4 vCPUs (Intel Xeon).", "Together these used 85 vCPU-hours."]}}